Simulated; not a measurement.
{"formula": "PrMg2Cu9", "space_group": "P6_3/mmc", "property": "optical response and colour of a metal", "method": {"name": "r²SCAN", "program": "our DFT code", "known_error": "In our tests on 21 metals, its reflectance near 633 nm missed the measured one by 4 percentage points in the median, but by 19 to 28 in copper, TiN and AuAl₂, and in an earlier test by 38 in VN."}, "notes": ["The spectrum is that of independent particles, without local fields or spin–orbit coupling. The free electrons' damping isn't calculated, but taken as 0.1 eV. The transitions between bands are smeared by 0.1 eV, and their lifetimes, which would smooth peaks and dips, are left out.", "A reflectance is a flat surface's at normal incidence, and the colour is that of its mirror reflection in daylight. They and ε are means over polarisations. The film is free-standing and has that mean ε, and the sunlight is AM1.5G. The sphere is far smaller than the wavelength, and a value for a range is a mean over photon energy.", "r²SCAN puts the filled d bands of Cu too high, so any transitions from them begin too low, in a true metal by some tenths of an eV. The 4f electrons of Pr are held in the core, so every transition from or to them is missing.", "The lowest plasmon is taken as the first energy at which ε₁ rises through zero with an ε₂ under 2, or under 5 if that zero is sharp. The strongest peak of energy loss can lie far higher. Over 8 eV ε₁ often grazes zero, so the plasmon can be many eV wide, and another zero could have counted. Its energy hasn't been tested against measurement.", "The remaining notes are on the crystal's structure and ground state.", "Pr is calculated as trivalent, with its 4f electrons held in the core, so their moment and levels are left out. Its PAW file is pslibrary's, regenerated with an added f projector that was set by agreement with VASP."], "structure": {"cell": {"a": 5.024, "c": 16.037}, "sites": [["Pr", "2c", "1/3", "2/3", 0.25], ["Mg", "4f", "1/3", "2/3", 0.0308], ["Cu", "2a", 0, 0, 0], ["Cu", "2b", 0, 0, 0.25], ["Cu", "2d", "1/3", "2/3", 0.75], ["Cu", "12k", 0.1678, 0.3356, 0.6223]], "relaxed_in": "r²SCAN", "starting_structure": "a calculated one from the Materials Project"}, "values": {"unscreened_plasma_energy_of_free_electrons_eV": 3.94, "least_unscreened_plasma_energy_over_polarisations_eV": 3.36, "polarisation_of_plasmon_and_onset": "along c", "lowest_plasmon_eV": 9.87, "interband_onset_eV": null, "reflectance_percent": {"450 nm": 59, "550 nm": 63, "633 nm": 76, "650 nm": 77}, "permittivity_at_633_nm": {"ε1": -14, "ε2": 9.2}, "interband_ε2": {"0.5 eV": 176, "0.75 eV": 87, "1 eV": 48, "1.25 eV": 29, "1.5 eV": 17, "2 eV": 8.8, "3 eV": 8.5, "5 eV": 6.1}, "plasmonic_quality_−ε1/ε2_at_633_nm": 1.5, "colour_CIELAB": {"L*": 84, "a*": 7, "b*": 6, "C*": 9}, "sunlight_absorbed_by_an_opaque_piece_percent": 24, "daylight_through_a_10_nm_film_percent": 37, "width_of_hyperbolic_range_eV": 0.0, "absorption_of_a_small_sphere_in_water_um2_per_um3": {"400 to 700 nm": 22, "700 to 1350 nm": 2.3}, "mean_interband_ε2_from_800_to_2500_nm": 61}, "ground_state": {"method": "r²SCAN", "program": "our DFT code", "energy_above_hull_meV_per_atom": 0, "magnetic_order_without_4f_moments": "none"}, "notes_on_the_results": {"notes": ["The free electrons' plasma energy is 3.94 eV (3.4 across c and 4.9 along c). The plasmon is given for light polarised along c, where the crystal conducts best. With the transitions between bands, the lowest plasmon lies at 9.87 eV, where that polarisation's ε₁ rises through zero and ε₂, with the free electrons' part, is 1.7.", "For light polarised along c, the ε₂ of the transitions between bands is already over 1 at 0.3 eV, the lowest energy that is looked at, so no onset is given. A clear window, in which it stays under 1 just above the plasmon, is looked for only where the plasmon lies under 5 eV.", "At 633 nm, depending on the polarisation, it reflects 73% across c and 81% along c, a contrast of 8 points.", "The absorption of a small sphere of it in water has no strong, clear peak between 0.5 and 5 eV, but rises to 85 μm² per μm³ by 5 eV. The sphere's plasmon needs ε₁ near −3.5 and a small ε₂."]}, "run_times": {"this_property": ["Our DFT code, r²SCAN single point with independent-particle optics (24 atoms, 243 k-points, 321 bands, k·p interpolation between the k-points): 72 s on 16 vCPUs (AMD EPYC)."]}}